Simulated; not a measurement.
{"material": "amorphous Zr₅₆Mg₄₄ oxide", "family": "amorphous high-κ oxides", "design": {"base": "Zr", "second": "Mg", "second_percent": 44, "third": null, "third_percent": 0, "fourth": null, "fourth_percent": 0, "nitrogen": 0}, "nominal_atomic_percent": {"Mg": 17.19, "O": 60.94, "Zr": 21.88}, "method": "One cell of this glass, which learned potentials quenched from the melt and DFT then relaxed. One cell's values scatter about the glass's. Springs kept the hot anions from pairing. So fast a quench leaves more disorder than a real glass has, and the composition may really crystallise or unmix. VASP then calculated the cells in r²SCAN+rVV10 at one k-point, without spin. A cell counts as relaxed if no force is over 0.15 eV/Å. A learned potential proposes how the ions follow a strain or a field, and directions in which it slides are pinned. That can leave one cell's modulus a fifth too high. The moduli are Voigt's averages, an upper bound. Neighbours are counted within 1.32 times the cation's usual distance to its three nearest anions, and their means are over the cations. The mean bond length averages each kind of bond's median. The formation energy is from the elements' crystals and molecules, whose runs had their own cutoff and k-meshes, with no correction. The electrons' responses are plain r²SCAN's. The spectrum is of independent electrons on a finer mesh, with the empty bands raised by HSE06's shift. Tauc's line is fitted where α is 30,000 to 200,000 per cm, and no gap is given where it ends well below the cells' lowest transitions. The index is at 633 nm, from ε∞ in a finite field, with that spectrum's dispersion.", "check_against_measurements": {"summary": "Against measurements on dense films and bulk glasses of oxides and oxynitrides, this method's mean error, and its root-mean-square error in a change, were: density 1% low and 5% (45 cases); Young's modulus 18% low and 21% (29 cases); index 1% high and 3% (34 cases); dielectric constant κ 3% low and 37% (76 cases); Tauc gap 13% low and 23% (31 cases, and 1 with no value). Over amorphous materials of all sorts, they were 1% high and 2% for 50 bond lengths, and 1% high and 13% for 53 coordination numbers. No formation energy or thermal conductivity was compared.", "properties": {"density": {"bar": "met", "least_change_taken_as_resolved": "12%"}, "Young's modulus": {"bar": "missed, with an error in a change of 21% (23% among films), against a bar of 11% and 64% for predicting no change", "least_change_taken_as_resolved": "26%"}, "refractive index": {"bar": "missed, with an error in a change of 4.1% among films, against a bar of 3.5% and 19% for predicting no change", "least_change_taken_as_resolved": "7%"}, "dielectric constant κ": {"bar": "missed, with an error in a change of 37% (45% among films), against a bar of 15% and 90% for predicting no change", "least_change_taken_as_resolved": "57%"}, "Tauc gap": {"bar": "missed, with an error in a change of 23%, against a bar of 9% and 39% for predicting no change", "least_change_taken_as_resolved": "26%"}, "mean bond length": {"bar": "missed, with an error in a change of 2.7% among films, against a bar of 2% and 22% for predicting no change", "least_change_taken_as_resolved": "4%"}, "mean coordination number": {"bar": "missed, with an error in a change of 13% (15% among films), against a bar of 10% and 69% for predicting no change", "least_change_taken_as_resolved": "17%"}}}, "known_limit": "In the comparison with measurements, five of nine films with much La or Zr had a calculated κ of 1.6 to 1.8 times the measured one, though two of LaLuO₃ had a third too little. So a rise in κ that comes from adding either may not be real.", "atoms_in_the_cell": {"Mg": 17, "O": 61, "Zr": 22}, "density_g_per_cm3": 4.622, "youngs_modulus_gpa": 141.458, "mean_coordination": 5.769, "mean_bond_length_angstrom": 2.095, "formation_energy_ev_per_atom": -3.407, "bulk_modulus_gpa": 130.338, "shear_modulus_gpa": 53.619, "failures": [], "structure_from_the_learned_potential": {"cubic_cell_side_angstrom": 10.71, "positions_angstrom": {"Mg": [[9.124, 5.584, 8.302], [9.244, 4.107, 3.139], [8.194, 2.468, 7.87], [1.761, 7.874, 1.437], [9.636, 9.733, 1.792], [6.618, 5.9, 10.213], [9.463, 1.235, 4.35], [10.697, 0.722, 9.154], [9.504, 9.822, 6.346], [1.053, 8.298, 7.335], [8.046, 0.437, 10.158], [8.225, 4.389, 5.671], [1.427, 10.308, 3.199], [6.764, 9.479, 4.739], [2.586, 5.801, 6.657], [7.526, 7.053, 4.884], [8.762, 3.402, 10.577]], "O": [[9.165, 1.87, 9.4], [1.354, 1.653, 10.309], [7.614, 8.365, 3.409], [2.462, 9.598, 1.527], [5.027, 8.822, 7.818], [10.25, 5.886, 2.915], [2.905, 10.395, 4.676], [2.732, 7.467, 5.249], [7.518, 0.489, 4.052], [1.664, 4.46, 7.865], [0.888, 1.954, 7.592], [2.092, 3.663, 2.295], [4.361, 5.308, 5.924], [4.404, 4.447, 3.214], [2.616, 6.514, 2.765], [5.217, 1.832, 4.107], [7.052, 4.105, 9.134], [7.808, 9.459, 8.958], [2.556, 9.715, 7.221], [2.565, 7.065, 8.21], [1.11, 5.306, 5.388], [7.441, 3.012, 2.957], [6.295, 1.341, 8.616], [10.006, 10.168, 10.605], [7.713, 5.313, 4.008], [7.782, 5.201, 1.019], [3.972, 1.537, 9.927], [5.612, 6.665, 2.662], [0.365, 7.312, 0.13], [9.761, 3.185, 4.732], [9.974, 3.46, 1.466], [8.099, 6.937, 9.219], [5.185, 4.655, 0.583], [7.71, 10.409, 1.338], [6.758, 3.316, 6.411], [5.304, 10.129, 2.06], [5.394, 7.929, 5.001], [8.665, 7.973, 0.919], [7.377, 6.029, 6.702], [10.493, 0.771, 2.556], [3.446, 1.503, 7.407], [2.251, 4.248, 10.431], [10.61, 6.973, 8.288], [2.085, 2.488, 5.118], [5.484, 6.448, 8.568], [5.463, 10.563, 6.113], [2.873, 6.729, 0.108], [8.398, 1.055, 6.377], [5.73, 7.645, 0.101], [7.86, 8.664, 6.164], [10.678, 8.076, 5.652], [7.198, 2.118, 0.439], [4.836, 2.093, 1.526], [4.381, 3.771, 8.6], [0.14, 0.174, 5.252], [0.432, 8.568, 2.843], [10.074, 5.019, 10.039], [4.043, 9.754, 9.956], [10.534, 9.714, 8.054], [2.474, 1.207, 2.418], [9.437, 4.039, 7.187]], "Zr": [[3.424, 2.554, 3.573], [3.26, 5.034, 1.335], [3.746, 0.198, 0.993], [5.679, 4.771, 7.417], [6.965, 7.959, 7.831], [6.434, 4.719, 2.49], [6.605, 1.253, 2.281], [4.227, 6.407, 4.131], [1.806, 0.668, 6.198], [1.265, 5.912, 9.471], [6.557, 1.456, 5.638], [2.466, 2.756, 8.858], [0.447, 3.61, 6.192], [9.602, 8.533, 9.542], [5.574, 2.852, 10.178], [6.733, 8.57, 1.671], [0.734, 7.068, 4.216], [3.894, 9.097, 5.82], [9.6, 6.168, 1.052], [4.158, 7.771, 9.518], [4.684, 0.224, 8.325], [0.779, 2.208, 1.458]]}}, "structure_relaxed_by_dft": {"cubic_cell_side_angstrom": 10.686, "positions_angstrom": {"Mg": [[9.085, 5.573, 8.268], [9.221, 4.091, 3.129], [8.181, 2.454, 7.853], [1.749, 7.854, 1.431], [9.61, 9.699, 1.803], [6.599, 5.878, 10.192], [9.444, 1.23, 4.336], [0.001, 0.718, 9.137], [9.469, 9.819, 6.336], [1.034, 8.275, 7.302], [8.048, 0.439, 10.15], [8.216, 4.376, 5.657], [1.421, 10.281, 3.204], [6.737, 9.453, 4.736], [2.576, 5.795, 6.63], [7.586, 7.049, 4.889], [8.744, 3.401, 10.536]], "O": [[9.158, 1.864, 9.38], [1.377, 1.625, 10.295], [7.61, 8.354, 3.411], [2.47, 9.559, 1.544], [5.011, 8.801, 7.798], [10.214, 5.87, 2.906], [2.905, 10.366, 4.675], [2.711, 7.453, 5.244], [7.505, 0.477, 4.032], [1.671, 4.447, 7.833], [0.885, 1.939, 7.587], [2.087, 3.654, 2.284], [4.355, 5.303, 5.905], [4.396, 4.444, 3.212], [2.597, 6.502, 2.756], [5.196, 1.82, 4.094], [7.054, 4.103, 9.115], [7.783, 9.447, 8.945], [2.538, 9.701, 7.226], [2.551, 7.057, 8.181], [1.097, 5.297, 5.372], [7.42, 3.003, 2.975], [6.291, 1.357, 8.598], [9.994, 10.142, 10.592], [7.703, 5.31, 4.003], [7.76, 5.179, 1.021], [3.969, 1.532, 9.89], [5.597, 6.659, 2.64], [0.363, 7.293, 0.13], [9.735, 3.174, 4.723], [9.951, 3.463, 1.451], [8.08, 6.918, 9.216], [5.176, 4.645, 0.576], [7.694, 10.386, 1.336], [6.751, 3.307, 6.393], [5.289, 10.11, 2.045], [5.376, 7.919, 4.986], [8.636, 7.955, 0.922], [7.387, 6.016, 6.698], [10.461, 0.772, 2.55], [3.447, 1.512, 7.369], [2.241, 4.233, 10.401], [10.575, 6.962, 8.264], [2.067, 2.484, 5.109], [5.464, 6.431, 8.546], [5.446, 10.548, 6.102], [2.857, 6.71, 0.102], [8.39, 1.048, 6.357], [5.719, 7.624, 0.094], [7.834, 8.658, 6.165], [10.609, 8.033, 5.635], [7.195, 2.125, 0.449], [4.813, 2.097, 1.511], [4.381, 3.761, 8.579], [0.144, 0.157, 5.225], [0.419, 8.552, 2.831], [10.046, 5.005, 9.999], [4.034, 9.734, 9.929], [10.51, 9.696, 8.032], [2.456, 1.198, 2.421], [9.417, 4.02, 7.178]], "Zr": [[3.408, 2.55, 3.568], [3.258, 5.023, 1.322], [3.721, 0.206, 0.983], [5.672, 4.761, 7.393], [6.947, 7.946, 7.826], [6.417, 4.704, 2.497], [6.588, 1.239, 2.267], [4.21, 6.407, 4.112], [1.8, 0.66, 6.188], [1.254, 5.892, 9.439], [6.55, 1.457, 5.607], [2.47, 2.747, 8.836], [0.451, 3.596, 6.182], [9.581, 8.512, 9.524], [5.569, 2.844, 10.153], [6.711, 8.538, 1.672], [0.721, 7.046, 4.195], [3.883, 9.066, 5.833], [9.574, 6.148, 1.039], [4.137, 7.753, 9.498], [4.68, 0.232, 8.298], [0.773, 2.2, 1.451]]}}, "run_times": ["melt and quench on the learned potential PET-MAD-S 1.6 (with VASP's single points, to correct its pressure), 6 runs (100 to 102 atoms): 5,634 to 13,829 s each on 4 vCPUs (AMD EPYC).", "r²SCAN+rVV10 relaxation in VASP, 6 runs (100 to 102 atoms): 382 to 948 s each on 16 vCPUs (AMD EPYC, Intel Xeon).", "r²SCAN response to a field in VASP, 4 runs (100 to 102 atoms): 1,739 to 2,949 s each on 16 vCPUs (AMD EPYC).", "r²SCAN+rVV10 force constants in VASP, 4 runs (100 to 102 atoms): 580 to 660 s each on 16 vCPUs (AMD EPYC).", "r²SCAN+rVV10 elastic constants in VASP, 6 runs (100 to 102 atoms): 754 to 1,107 s each on 16 vCPUs (AMD EPYC, Intel Xeon).", "HSE06 levels in VASP, 4 runs (100 to 102 atoms): 189 to 329 s each on 16 vCPUs (AMD EPYC).", "r²SCAN optical spectrum in VASP, 4 runs (100 to 102 atoms): 720 to 873 s each on 16 vCPUs (AMD EPYC)."]}